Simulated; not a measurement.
{"formula": "Ba2MgSeO6", "space_group": "Fm-3m", "property": "surface energy and band edges", "of": {"face": "(1 0 0)", "terminations": ["MgSeO4, with O at 1.83 Å beneath it as cut", "O, with 2 Ba at 0.16 Å beneath it as cut"]}, "method": {"name": "r²SCAN on a slab, with HSE06 for the band edges that are marked so", "program": "dft", "known_error": "In our tests on ten faces, ionisation energies were on average 0.4 eV off in HSE06 and 0.8 in r²SCAN, and up to 1.1 and 1.7 too low (MgO), and seven faces' affinities 0.3 and 0.4 eV off on average, and up to 0.9 and 1.2; the surface energy is untested."}, "notes": ["The band edges are the crystal's own, and leave out the face's states in the gap, which either side may hold.", "The cut breaks 25.2 Ba–O (2.82 Å), 3.2 Mg–O (2.15 Å) and 3.2 Se–O (1.83 Å) bonds per nm², for the two new faces together.", "The slab's two sides differ, so its energy and stress are their means, and any pair of numbers is in the order of the terminations.", "The slab is bare and stoichiometric. A learned potential (PET-OMat) chose its cut and starting positions, from which r²SCAN relaxed it, with its middle held. A reconstruction may have been missed.", "The remaining notes are on the crystal's structure and ground state.", "The gap in r²SCAN is typically 20 to 30% too narrow, by our tests."], "structure": {"cell": {"a": 7.967}, "sites": [["Ba", "8c", 0.25, 0.25, 0.25], ["Mg", "4a", 0, 0, 0], ["Se", "4b", 0.5, 0.5, 0.5], ["O", "24e", 0.2701, 0, 0]], "relaxed_in": "r²SCAN", "starting_structure": "a calculated one from the Alexandria database", "slab": {"atoms": 50, "thickness_A": 19.9, "surface_cell": {"a": 5.63, "b": 5.63, "gamma": 90.0}}}, "values": {"mean_surface_energy_J_per_m2": 1.04, "ionisation_energy_eV": [6.66, 3.66], "electron_affinity_eV": [5.14, 2.13], "ionisation_energy_hse06_eV": [7.44, 4.44], "electron_affinity_hse06_eV": [4.79, 1.79], "filled_surface_states_above_valence_top_eV": 0.75, "mean_tensile_surface_stress_averaged_over_directions_N_per_m": 1.7, "outer_atoms_move_out_from_slab_middle_A": [{"Mg": -0.02, "Se": -0.21, "O": -0.03}, {"O": -0.06}]}, "ground_state": {"method": "r²SCAN", "program": "dft", "energy_above_hull_meV_per_atom": 36, "magnetic_order": "none"}, "run_times": {"this_property": ["The learned potential PET-OMat, first guess at the structure, which DFT may not use (10 atoms): 6 s on 4 vCPUs (AMD EPYC).", "The learned potential PET-OMat, screening and relaxations of candidate slabs, 4 runs (at most 128 atoms): from 47 s (1 face) to 4.2 min (7 faces) on 16 vCPUs (AMD EPYC), summing to 7.5 min.", "r²SCAN relaxation in a fixed cell, 6 runs (cell with vacuum): from 11 s (30 atoms, 9 k-points, 4 steps) to 83 s (90 atoms, 6 k-points, 8 steps) on 16 vCPUs, summing to 3.9 min.", "r²SCAN single point, 7 runs (cell with vacuum): from 18 s (60 atoms, 4 k-points) to 46 s (100 atoms, 12 k-points) on 16 vCPUs (Intel Xeon), summing to 3.4 min.", "r²SCAN single point, 7 runs: from 13 s (10 atoms, 112 k-points) to 81 s (50 atoms, 16 k-points, cell with vacuum) on 4 vCPUs (Intel Xeon), summing to 3.9 min.", "r²SCAN single point with band energies, 3 runs (cell with vacuum): from 38 s (50 atoms, 25 k-points, bands at 17 k-points) to 2.2 min (90 atoms, 9 k-points, bands at 17 k-points) on 16 vCPUs (Intel Xeon), summing to 4.5 min.", "r²SCAN single point with band energies (10 atoms, 4×4×4 k-mesh, bands at 1 k-point): 5 s on 4 vCPUs (Intel Xeon).", "HSE06 single point (10 atoms, 4×4×4 k-mesh): 9 s on 16 vCPUs (AMD EPYC).", "HSE06 single point, 3 runs (cell with vacuum): from 19 s (30 atoms, 9 k-points) to 1.9 min (60 atoms, 6 k-points) on 16 vCPUs, summing to 3.9 min.", "Together these used 6.5 vCPU-hours.", "These runs were for 3 cuts of its faces together."]}}